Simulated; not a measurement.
{"formula": "Ag6W3O8(TeO3)4", "space_group": "C2/c", "property": "point defect", "of": {"defect": "Te vacancy", "site": ["Te", "8f", 0.2293, 0.3687, 0.6455]}, "method": {"name": "r²SCAN supercell at one k-point, searched from several starting structures in PBEsol, corrected for its size, and set against HSE06's band edges", "program": "VASP 6.6.1, with our DFT code for the band edges and the permittivity, and pydefect 0.10.1 for the correction", "known_error": "This sort of defect wasn't checked systematically, but donors' levels deeper than 0.1 eV were 0.4 eV from measured ones on average, and anion vacancies' 0.6 eV, and localised holes were up to 0.8 eV too deep; formation energies were 0.5 eV off for Schottky and Frenkel pairs, nearly all in halides, and a like calculation of neutral oxygen vacancies was 0.8 eV off."}, "notes": ["The remaining notes are on the crystal's structure and ground state.", "r²SCAN puts Cu's and Ag's filled d levels too high, so such a compound's gap is typically 0.8 to 1.5 eV too narrow, and can close.", "With spin–orbit coupling a gap in r²SCAN is usually too narrow, so it needn't be nearer the real one than the gap without."], "caution": "Some of these results are doubtful; see the notes after them.", "values": {"host_band_gap_eV": 3.89, "stable_charges": null, "transition_levels": [{"charges": "+1/0", "above_valence_band_eV": 0.61, "below_conduction_band_eV": 3.28}, {"charges": "0/-1", "above_valence_band_eV": 0.66, "below_conduction_band_eV": 3.22}, {"charges": "-1/-2", "above_valence_band_eV": null, "below_conduction_band_eV": null}, {"charges": "-2/-3", "above_valence_band_eV": null, "below_conduction_band_eV": null}, {"charges": "-3/-4", "above_valence_band_eV": 1.42, "below_conduction_band_eV": 2.47, "kind": "hole localised at the defect"}], "formation_energy_with_fermi_level_at_valence_band_top_eV": {"+1": 3.88, "0": 4.49, "-1": 5.15, "-2": null, "-3": 7.4, "-4": 8.82}, "formation_energy_with_fermi_level_in_mid_gap_eV": 1.04, "growth_for_these_energies": {"chemical_potentials_from_elements_at_0_K_eV": {"Te": -1.57}, "in_equilibrium_with": ["the phases into which the crystal would decompose, in its place", "solid WO₃ from the Materials Project", "solid Ag₁₃O₆Te (structure by analogy)", "solid AgTeO₃ from the Materials Project", "solid Ag₂WTe₄O₁₂ (structure by analogy)"]}, "unpaired_electrons": {"+1": 1, "0": 0, "-1": 1, "-2": 0, "-3": 1, "-4": 0}, "capture_of_a_carrier": {"charge_before": -3, "captures": "electron", "zero_phonon_line_eV": 2.47, "relaxation_energy_eV": 0.97, "mean_phonon_energy_meV": 47, "huang_rhys_factor": null, "classical_barrier_to_nonradiative_capture_eV": 0.59, "emission_peak_if_radiative_eV": 1.51, "emission_width_at_300_K_eV": 0.59}}, "structure": {"cell": {"a": 29.822, "b": 6.733, "c": 9.532, "beta": 91.77}, "sites": [["Ag", "8f", 0.0289, 0.1014, 0.4054], ["Ag", "8f", 0.1062, 0.15, 0.7025], ["Ag", "8f", 0.1846, 0.1819, 0.9814], ["W", "4e", 0, 0.5645, 0.25], ["W", "8f", 0.1648, 0.3074, 0.344], ["Te", "8f", 0.08, 0.3584, 0.037], ["Te", "8f", 0.2293, 0.3687, 0.6455], ["O", "8f", 0.0296, 0.3053, 0.1482], ["O", "8f", 0.0329, 0.2726, 0.6518], ["O", "8f", 0.0463, 0.4968, 0.8893], ["O", "8f", 0.0828, 0.1156, 0.9465], ["O", "8f", 0.1248, 0.1861, 0.2304], ["O", "8f", 0.1473, 0.4392, 0.8369], ["O", "8f", 0.1499, 0.2374, 0.5163], ["O", "8f", 0.2075, 0.367, 0.1743], ["O", "8f", 0.2091, 0.0567, 0.336], ["O", "8f", 0.2278, 0.4119, 0.4474]], "relaxed_in": "r²SCAN", "starting_structure": "a measured one from the Crystallography Open Database"}, "ground_state": {"method": "r²SCAN", "program": "our DFT code", "energy_above_hull_meV_per_atom": 10, "magnetic_order": "none"}, "notes_on_the_results": {"notes": ["Charges from +2 to −4 were calculated, in a supercell of 132 atoms whose images lie 11.7 Å apart. There, at one mean-value k-point, away from Γ, VASP relaxed 45 defect structures with PBEsol, and then, with r²SCAN, the best at each charge that the defect held. A relaxation stops, often at its first step in the second functional, once it is predicted to gain under 4 meV more in the first or 8 meV in the second, and that gain is counted. One that runs out of steps may have up to 50 meV left. The size correction (after Kumagai and Oba) uses a static permittivity of 17 to 28 by axis. Of two sites it is on the one that is lowest at a charge of −4, by 2.22 eV in PBEsol. Its other charges were started only there, and on another site its levels may differ.", "Aligned by the mean electrostatic potential, HSE06's valence-band top lies 0.78 eV below r²SCAN's, and its conduction-band bottom 0.37 eV above r²SCAN's, whose gap is 2.73 eV with the supercell's settings. These values leave out spin–orbit coupling, which narrows the ground state's gap by 0.11 eV. Unless it is said below, a deep level stays put while those edges move, so its depth changes by that edge's shift.", "At the level (−3/−4) the hole is localised on a single Ag (one with 5 O neighbours). Its energy is taken from the orbital that it empties, in the distorted cell with that orbital filled, since r²SCAN would spread it out, and moves with the valence-band top from r²SCAN to HSE06.", "At a charge of −4, its 3 nearest O (at first 1.91 Å away) move by 0.2 to 0.6 Å outwards. At a charge of −1, with one unpaired electron and 85% of the atoms' spin on two O, one Ag atom nearby moves 2.8 Å towards the site, and then has 5 O at 2.27 to 2.59 Å, and two O have formed a bond of 1.36 Å. At a charge of 0, one O atom nearby moves 1.9 Å, into the empty site, and then has 2 O at 1.42 to 1.49 Å. At a charge of +1, with one unpaired electron and 76% of the atoms' spin on two O, one Ag atom nearby moves 2.0 Å away from the site, and then has 4 O at 2.19 to 2.41 Å, while 2 other Ag atoms move 1.3 to 1.9 Å, and 3 atoms have between them formed 2 O–O bonds of 1.31 to 1.44 Å. At a charge of −3 the defect has the localised hole. 54% of its orbital is on one Ag, with 30% in all on two O nearby. The Ag's 5 bonds to O, of 2.30 to 2.57 Å, change by between −0.17 and +0.28 Å. The Ag moves 0.48 Å relative to those neighbours.", "At a charge of −2 it or the atoms near it can rearrange, but the best such structure that was found misses being stable by 0.54 eV where it comes nearest: one O atom nearby moves 1.7 Å, and then has 1 O at 1.45 Å.", "By these energies the crystal can't form from O₂ at 1000 K and 1 bar (−1.10 eV for O), so, of the growths that its competing phases allow, the one that needs the least of that gas is taken, whether or not it is the best. These energies put the crystal 10 meV per atom above its competing phases of other formulas, which is within the functional's error, so it is taken as level with them, which narrows the chemical potentials' range or fixes them.", "At a charge of −3 the defect can capture an electron from the conduction-band bottom, which frees 2.47 eV. The atoms then move, by 8.7 amu^½ Å in mass-weighted distance, and give 0.97 eV to phonons, so the emission peaks at 1.51 eV. Of that relaxation, 0.21 eV is the correction for the cell's size, mostly for the ions' polarisation beyond it. The motion and its forces are only those within the cell. By the forces that set off that motion, the phonons' mean energy is 47 meV, and so the Huang–Rhys factor is 20. That makes the band 0.50 eV wide at half its height in the cold, and 0.59 eV at 300 K. The two states' parabolas cross 0.59 eV up, which is the classical barrier to capture without light. Any error in HSE06's gap passes into these energies. Stiff modes rule the phonons' mean energy, and far softer ones the atoms' motion, so that Huang–Rhys factor can't be trusted. The electron is taken from its band's edge, though by this method it first traps itself in this crystal, by 0.75 eV, which would lower the zero-phonon line by as much. In our tests in GaN, this method's emission peaks were 0.15 to 0.9 eV too low.", "At a charge of 0 at least one starting structure didn't settle, or rearranged the whole cell, and is left out. At a charge of −2 or above, the vacancy's holes can bond the anions around it in many ways. So further starting structures brought those anions together, or moved one towards the empty site. The most promising new structures, if any, were also relaxed in r²SCAN, and count where it finds them clearly lower. A still lower one isn't ruled out.", "These further numbers aren't settled. A state at a charge of +2 isn't counted, since this method can't put a further, loosely held hole on the same footing as the trapped first one. If it is counted, then by r²SCAN's own states, at +2, +1, 0, −1, −2, −3 and −4, without the trapped one, (+2/+1) lies 0.42 eV above the valence-band top.", "The closed shell at a charge of −2 came out unstable beside a stable open one, from whose structure it wasn't started. So a lower form or spin of it may have been missed, and its energy and levels aren't settled. By this method a hole also traps itself in the perfect crystal, by 0.73 eV, so no more than the rest of its depth binds it to the defect.", "These numbers aren't settled, and are only for information. The charges that came out stable are +1, 0, −1, −3 and −4. With the Fermi level at the valence-band top, the formation energy came out at 6.82 eV at a charge of −2. Counted from the valence-band top, the runs put the level (−1/−3) at 1.13 eV.", "With the Fermi level less than 1.68 eV below the conduction-band bottom its energy is below zero, so it would form until it had pushed the Fermi level back.", "The size correction reaches 1.8 eV, so the energy at a charge of −4 is less sure. The level (+1/0) lies inside r²SCAN's own valence band, and would leave the gap if it moved with that edge to HSE06's. By this method, the last hole at a charge of +1 is bound hardly more deeply, if at all, than one that traps itself in the perfect crystal, which gains 0.73 eV with its self-interaction avoided. So it may belong or pass to the host, and that charge may not be stable. The charge 0 is stable by only 0.03 eV, which is within this method's error, so it may not be stable at all. Only the nearest neighbours are listed, so longer bonds may be left out. In such a compound of W, HSE06's gap may be too wide as well as too narrow, and the levels' depths err with it. The edges' error also passes into the formation energies of charged states, and of those with a shallow or localised carrier.", "The remaining notes are on the crystal's structure and ground state.", "The ground state's band edges weren't searched for again with spin–orbit coupling, so its gap with that may be too wide."]}, "run_times": {"this_property": ["Our DFT code, r²SCAN single point (66 atoms, 15 k-points): 19 s on 16 vCPUs (AMD EPYC).", "Our DFT code, HSE06 single point with band energies (66 atoms, 6 k-points, bands at 5 k-points): 8.6 min on 32 vCPUs (AMD EPYC).", "Our DFT code, r²SCAN single point with band energies (66 atoms, 25 k-points, bands at 4 k-points): 22 s on 16 vCPUs (AMD EPYC).", "Our DFT code, r²SCAN DFPT Γ-point phonons, permittivity and Born charges with their ground state (66 atoms, 25 k-points, further k-points of its own for the field's response): 34 min on 16 vCPUs (AMD EPYC).", "pydefect, finite-size charge corrections, 47 runs: 2 to 7 s each on 4 vCPUs, summing to 2.2 min.", "Its runs, timed or not, include those on the perfect crystal, and any on an element, but not those behind its hull of competing phases."]}}